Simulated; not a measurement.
{"formula": "MgRuZn2", "space_group": "P4/mmm", "property": "magnetic ground state among collinear orders", "method": {"name": "r²SCAN", "program": "dft", "known_error": "On metals with no moment on V to Ni or in an f shell in our tests, it told rightly whether a magnet has a net moment or is an antiferromagnet in 4 of 7, gave moments to 7 of 18 that have no magnetic order, and made weak magnets' moments several times too large. Its competing phases and elements may have used any of our builds. Put on one zero, their energies agreed within 0.13 meV per atom in nine of ten, but about one magnetic run in fifty ended in another state."}, "notes": ["The moments are spins alone, and a site's is that within a sphere whose radius is about 0.4 of its atom's shortest bond.", "r²SCAN can give a metal moments that are too large, or that the real one lacks, and can choose the wrong order."], "caution": "Some of these results are doubtful; see the notes after them.", "structure": {"cell": {"a": 3.952, "c": 3.669}, "sites": [["Mg", "1a", 0, 0, 0], ["Ru", "1c", 0.5, 0.5, 0], ["Zn", "2e", 0, 0.5, 0.5]], "relaxed_in": "r²SCAN", "starting_structure": "a calculated one from the Alexandria database"}, "values": {"magnetic_order": "ferromagnetic", "kind_of_order_is_decided_in_this_method": false, "net_moment_μB_per_formula_unit": 0.47, "magnetisation_T": 0.096, "site_moments_μB": {"Ru": 0.44}, "spin_polarisation_at_fermi_level_percent": -27, "list_of_orders": [{"order": "parallel spins", "energy_meV_per_magnetic_atom": 0}, {"order": "spins opposed in half of the Ru–Ru pairs at 3.95 Å and half at 5.59 Å", "energy_meV_per_magnetic_atom": 1.0}, {"order": "spins opposed in all of the Ru–Ru pairs at 3.95 Å and none at 5.59 Å", "energy_meV_per_magnetic_atom": 8.0}, {"order": "spins opposed in half of the Ru–Ru pairs at 3.95 Å and all at 5.59 Å", "energy_meV_per_magnetic_atom": 12.5}]}, "ground_state": {"method": "r²SCAN", "program": "dft", "energy_above_hull_meV_per_atom": 82}, "notes_on_the_results": {"notes": ["By their coarse meshes of k-points, the list's energies can be several meV off.", "The polarisation is averaged over about 0.1 eV, and is negative since it favours the minority spin.", "The magnetic order is undecided, since the lowest states are too close to rank with confidence. One of them has opposed spins and no net moment, and the values are for another.", "This is the lowest state found from eight collinear starts. The list's distances and energies, per Ru, are from rougher runs with fewer k-points, on the structure relaxed from parallel spins. With the full k-points, and relaxed only where that promised a gain, the best other state lies 0.1 meV per Ru higher. The list leaves out the state without moments, which lies at +31.", "The ground state leaves out spin–orbit coupling, which is strong on Ru, and can change or remove the moments, and with them the order and any gap."]}}